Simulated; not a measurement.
{"material": "Pt(001) on IrO₂(100) (rutile structure)", "family": "metal films on metallic oxides", "design": {"metal": "Pt(001)", "substrate": "IrO2(100)"}, "interface": "Pt(001) on IrO₂(100) (rutile structure)", "metal_structure": "fcc", "model": "A clean film on a clean face, at 0 K. It is strained to a common cell with at least six of its atoms to a layer, and never to a smaller one or a multiple of that, even where the two lattices match, so it usually meets the face at many different sites. The work of adhesion is the work to part them, or twice the metal's surface energy if that is less. The contact angle follows from it by the Young–Dupré equation.", "method": "r²SCAN+rVV10 with PAW at 450 eV, in the DFT code. The learned potential PET-MAD searched for the face's reconstruction and the film's placing, and DFT relaxed the lowest that it found, with the ceramic's lower half held and the film's outer layers rigid. There is no dipole correction. Each material's crystal and surface energy, and an insulator's band edges, were calculated once beforehand, and aren't among this design's timed runs.", "check_against_measurements": {"summary": "No measurement of wetting was found for these crystals, so the values are unchecked. On insulating oxides and halides, the same method's changes were 0.73 J/m² off, against 0.84 for predicting none.", "properties": {}}, "known_limit": "There is no Hubbard U, and no spin unless the metal is a magnet, so the oxide's metal ions at the cut face may be poorly described.", "work_of_adhesion_J_per_m2": 2.63, "work_to_part_J_per_m2": 2.63, "work_to_part_before_sides_relax_J_per_m2": 3.64, "work_to_part_by_PET_MAD_J_per_m2": 1.76, "given_back_as_sides_relax_J_per_m2": {"film": 0.49, "ceramic": 0.52}, "contact_angle_degrees": 87, "metal_surface_energy_J_per_m2": 2.5, "ceramic_surface_energy_mean_of_both_faces_J_per_m2": 2.69, "first_layer_above_highest_ceramic_atom_angstrom": 1.38, "first_layer_to_nearest_ceramic_atom": {"Pt–O": {"least_angstrom": 1.97, "mean_angstrom": 2.26, "film_atoms": 11, "film_atoms_near_the_least": 9, "near_means_within_angstrom": 0.35}, "Pt–Ir": {"least_angstrom": 2.57, "mean_angstrom": 2.79, "film_atoms": 11, "film_atoms_near_the_least": 9, "near_means_within_angstrom": 0.35}}, "in_the_top_angstrom_of_a_cell_of_the_bare_face": "1 O and 1 Ir", "area_angstrom2": 84.8, "film_principal_strains": [0.0296, -0.0285], "angle_as_laid_between_film_shortest_in_plane_bond_and_face_shortest_repeat_degrees": 25.3, "k_mesh": [4, 2, 1], "crystals": ["IrO₂ is indexed in P42/mnm, with a = 4.473 Å, c = 3.159 Å, as DFT relaxed it. It started from the Crystallography Open Database's entry 2101854, which PET-MAD relaxed first."], "structure_relaxed_by_PET_MAD": {"cell_angstrom": [[0.0, -6.318, 0.0], [13.419, -3.159, 0.0], [0.0, 0.0, 27.065]], "elements": ["O", "O", "O", "O", "O", "O", "Ir", "Ir", "Ir", "Ir", "Ir", "Ir", "O", "O", "O", "O", "O", "O", "O", "O", "O", "O", "O", "O", "Ir", "Ir", "Ir", "Ir", "Ir", "Ir", "O", "O", "O", "O", "O", "O", "O", "O", "O", "O", "O", "O", "Ir", "Ir", "Ir", "Ir", "Ir", "Ir", "O", "O", "O", "O", "O", "O", "O", "O", "O", "O", "O", "O", "Ir", "Ir", "Ir", "Ir", "Ir", "Ir", "O", "O", "O", "O", "O", "O", "Pt", "Pt", "Pt", "Pt", "Pt", "Pt", "Pt", "Pt", "Pt", "Pt", "Pt", "Pt", "Pt", "Pt", "Pt", "Pt", "Pt", "Pt", "Pt", "Pt", "Pt", "Pt", "Pt", "Pt", "Pt", "Pt", "Pt", "Pt", "Pt", "Pt", "Pt", "Pt", "Pt", "Pt", "Pt", "Pt", "Pt", "Pt", "Pt", "Pt", "Pt", "Pt", "Pt", "Pt"], "positions_angstrom": [[5.997, -6.321, 5.5], [1.524, -6.321, 5.5], [5.997, -3.162, 5.5], [1.524, -3.162, 5.5], [10.47, -6.321, 5.5], [10.47, -3.162, 5.5], [6.678, -4.742, 6.424], [2.205, -4.742, 6.424], [6.678, -1.583, 6.424], [2.205, -1.583, 6.424], [11.151, -4.742, 6.424], [11.151, -7.901, 6.424], [7.622, -6.321, 7.242], [3.149, -6.321, 7.242], [7.622, -3.162, 7.242], [3.149, -3.162, 7.242], [12.095, -6.321, 7.242], [12.095, -3.162, 7.242], [5.398, -4.739, 7.863], [0.925, -4.739, 7.863], [5.398, -1.58, 7.863], [0.925, -1.58, 7.863], [9.871, -4.739, 7.863], [9.871, -7.899, 7.863], [8.947, -6.319, 8.658], [4.474, -6.319, 8.658], [8.947, -3.16, 8.658], [4.474, -3.16, 8.658], [0.0, -3.16, 8.658], [0.0, -0.0, 8.658], [8.091, -4.739, 9.526], [3.618, -4.739, 9.526], [8.091, -7.898, 9.526], [3.618, -1.58, 9.526], [12.564, -4.739, 9.526], [12.564, -7.898, 9.526], [5.815, -6.299, 10.095], [1.342, -6.314, 10.087], [5.822, -3.132, 10.09], [1.349, -3.167, 10.074], [10.304, -6.338, 10.09], [10.31, -3.188, 10.083], [6.718, -4.707, 10.928], [2.242, -4.735, 10.935], [6.718, -1.547, 10.948], [2.24, -1.584, 10.902], [11.206, -4.766, 10.952], [11.207, -7.929, 10.93], [7.646, -6.287, 11.699], [3.162, -6.307, 11.716], [7.661, -3.153, 11.714], [3.174, -3.127, 11.666], [12.107, -6.377, 11.752], [12.146, -3.181, 11.722], [5.382, -4.621, 12.376], [0.976, -4.768, 12.447], [5.426, -1.482, 12.452], [0.875, -1.646, 12.296], [9.923, -4.782, 12.437], [9.884, -7.932, 12.365], [8.98, -6.369, 13.192], [4.459, -6.166, 13.221], [8.985, -3.182, 13.212], [4.45, -3.042, 13.201], [13.425, -6.337, 13.236], [13.478, -3.255, 13.22], [7.979, -4.843, 14.034], [3.393, -4.589, 13.843], [7.946, -7.947, 13.816], [3.43, -1.462, 13.991], [12.33, -4.766, 13.891], [12.585, -8.052, 14.13], [14.975, -11.236, 15.099], [13.923, -8.634, 15.663], [12.569, -11.934, 15.73], [18.75, -12.534, 15.565], [17.601, -10.04, 15.748], [16.189, -13.558, 15.686], [22.391, -13.653, 15.726], [20.927, -11.019, 15.729], [19.688, -14.974, 15.148], [24.328, -12.09, 15.109], [23.452, -16.055, 15.498], [14.409, -12.875, 17.55], [13.157, -10.226, 17.679], [11.954, -7.6, 17.529], [18.089, -14.404, 17.554], [16.821, -11.744, 17.638], [15.6, -9.199, 17.572], [21.682, -15.598, 17.618], [20.474, -13.107, 17.636], [19.312, -10.589, 17.71], [24.16, -14.475, 17.628], [22.954, -11.905, 17.595], [15.017, -10.975, 19.602], [13.797, -8.39, 19.602], [12.577, -12.124, 19.602], [18.677, -12.411, 19.602], [17.457, -9.826, 19.602], [16.237, -13.56, 19.602], [22.337, -13.847, 19.602], [21.117, -11.262, 19.602], [19.897, -14.995, 19.602], [24.777, -12.698, 19.602], [23.557, -16.431, 19.602], [14.407, -12.842, 21.565], [13.187, -10.257, 21.565], [11.967, -7.672, 21.565], [18.067, -14.278, 21.565], [16.847, -11.693, 21.565], [15.627, -9.108, 21.565], [21.727, -15.714, 21.565], [20.507, -13.129, 21.565], [19.287, -10.544, 21.565], [24.167, -14.565, 21.565], [22.947, -11.98, 21.565]]}, "structure_relaxed_by_DFT": {"cell_angstrom": [[0.0, -6.318, 0.0], [13.419, -3.159, 0.0], [0.0, 0.0, 27.065]], "elements": ["O", "O", "O", "O", "O", "O", "Ir", "Ir", "Ir", "Ir", "Ir", "Ir", "O", "O", "O", "O", "O", "O", "O", "O", "O", "O", "O", "O", "Ir", "Ir", "Ir", "Ir", "Ir", "Ir", "O", "O", "O", "O", "O", "O", "O", "O", "O", "O", "O", "O", "Ir", "Ir", "Ir", "Ir", "Ir", "Ir", "O", "O", "O", "O", "O", "O", "O", "O", "O", "O", "O", "O", "Ir", "Ir", "Ir", "Ir", "Ir", "Ir", "O", "O", "O", "O", "O", "O", "Pt", "Pt", "Pt", "Pt", "Pt", "Pt", "Pt", "Pt", "Pt", "Pt", "Pt", "Pt", "Pt", "Pt", "Pt", "Pt", "Pt", "Pt", "Pt", "Pt", "Pt", "Pt", "Pt", "Pt", "Pt", "Pt", "Pt", "Pt", "Pt", "Pt", "Pt", "Pt", "Pt", "Pt", "Pt", "Pt", "Pt", "Pt", "Pt", "Pt", "Pt", "Pt", "Pt", "Pt"], "positions_angstrom": [[5.997, -6.321, 5.5], [1.524, -6.321, 5.5], [5.997, -3.162, 5.5], [1.524, -3.162, 5.5], [10.47, -6.321, 5.5], [10.47, -3.162, 5.5], [6.678, -4.742, 6.424], [2.205, -4.742, 6.424], [6.678, -1.583, 6.424], [2.205, -1.583, 6.424], [11.151, -4.742, 6.424], [11.151, -7.901, 6.424], [7.622, -6.321, 7.242], [3.149, -6.321, 7.242], [7.622, -3.162, 7.242], [3.149, -3.162, 7.242], [12.095, -6.321, 7.242], [12.095, -3.162, 7.242], [5.398, -4.739, 7.863], [0.925, -4.739, 7.863], [5.398, -1.58, 7.863], [0.925, -1.58, 7.863], [9.871, -4.739, 7.863], [9.871, -7.899, 7.863], [8.947, -6.319, 8.658], [4.474, -6.319, 8.658], [8.947, -3.16, 8.658], [4.474, -3.16, 8.658], [0.0, -3.16, 8.658], [0.0, -0.0, 8.658], [8.091, -4.739, 9.526], [3.618, -4.739, 9.526], [8.091, -7.898, 9.526], [3.618, -1.58, 9.526], [12.564, -4.739, 9.526], [12.564, -7.898, 9.526], [5.826, -6.298, 10.09], [1.362, -6.313, 10.077], [5.833, -3.132, 10.089], [1.36, -3.167, 10.069], [10.317, -6.339, 10.084], [10.319, -3.192, 10.08], [6.722, -4.71, 10.916], [2.24, -4.738, 10.924], [6.714, -1.549, 10.938], [2.243, -1.587, 10.893], [11.206, -4.77, 10.939], [11.212, -7.934, 10.91], [7.638, -6.291, 11.687], [3.165, -6.307, 11.697], [7.638, -3.154, 11.709], [3.162, -3.134, 11.662], [12.114, -6.385, 11.722], [12.138, -3.183, 11.708], [5.412, -4.625, 12.37], [0.981, -4.767, 12.413], [5.426, -1.478, 12.416], [0.872, -1.637, 12.257], [9.931, -4.787, 12.402], [9.901, -7.941, 12.327], [8.994, -6.372, 13.144], [4.483, -6.154, 13.185], [9.01, -3.17, 13.157], [4.464, -3.032, 13.16], [13.441, -6.338, 13.189], [13.498, -3.256, 13.187], [7.981, -4.834, 13.971], [3.399, -4.589, 13.788], [7.924, -7.941, 13.729], [3.408, -1.44, 13.907], [12.359, -4.775, 13.836], [12.606, -8.049, 14.102], [14.968, -11.242, 15.069], [13.927, -8.569, 15.652], [12.543, -11.944, 15.694], [18.757, -12.491, 15.573], [17.592, -10.033, 15.68], [16.226, -13.544, 15.646], [22.42, -13.663, 15.669], [20.969, -11.03, 15.663], [19.73, -14.951, 15.163], [24.359, -12.104, 15.016], [23.465, -16.082, 15.489], [14.415, -12.865, 17.509], [13.172, -10.218, 17.6], [11.957, -7.628, 17.458], [18.089, -14.365, 17.508], [16.839, -11.731, 17.586], [15.628, -9.209, 17.498], [21.707, -15.624, 17.569], [20.506, -13.136, 17.542], [19.32, -10.574, 17.636], [24.171, -14.468, 17.584], [22.966, -11.89, 17.535], [15.02, -10.973, 19.501], [13.8, -8.388, 19.501], [12.58, -12.122, 19.501], [18.68, -12.409, 19.501], [17.46, -9.824, 19.501], [16.24, -13.558, 19.501], [22.34, -13.845, 19.501], [21.12, -11.26, 19.501], [19.9, -14.993, 19.501], [24.78, -12.696, 19.501], [23.56, -16.429, 19.501], [14.41, -12.84, 21.464], [13.19, -10.255, 21.464], [11.97, -7.67, 21.464], [18.07, -14.276, 21.464], [16.85, -11.691, 21.464], [15.63, -9.106, 21.464], [21.73, -15.712, 21.464], [20.51, -13.127, 21.464], [19.29, -10.542, 21.464], [24.17, -14.563, 21.464], [22.95, -11.978, 21.464]]}, "run_times": ["search of a film's placings with PET-MAD (116 atoms): 113 s on 16 vCPUs (AMD EPYC).", "r²SCAN+rVV10 relaxation of a slab, 5 runs (44 to 116 atoms): 43 to 561 s each on 16 vCPUs (AMD EPYC, Intel Xeon)."]}